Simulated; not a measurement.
{"formula": "FeSb2F8", "space_group": "P-1", "property": "Bader charges", "method": {"name": "r²SCAN+U+rVV10 (U = 2.5 eV on Fe), with Bader's analysis of the density", "program": "our DFT code", "known_error": "In our tests on over 100 crystals, our DFT code's and VASP's mean charges of an element differed by 0.01 e in the median, and by about 0.3 e at most, in perchlorates, where our DFT code's match a calculation with all the electrons."}, "notes": ["A Bader charge is not an oxidation state: in a salt it's usually smaller, and in an alloy it also counts how the atoms share the space.", "Our own script averages the atoms' charges, and gives any maximum of the density on a bond between two like atoms of a non-metal or metalloid to those atoms.", "The values leave out spin–orbit coupling.", "The remaining notes are on the crystal's structure and ground state.", "In our tests on five chlorides and bromides, the gap in r²SCAN with a U was up to 1.5 eV too narrow. We have tested no fluoride, whose gap may be several eV too narrow.", "r²SCAN+U+rVV10 can choose the wrong magnetic order, or give one to a crystal that really has none.", "With a U, an order of the d orbitals can distort a crystal far more than it really does."], "values": {"mean_charges_e": {"Fe": 1.63, "Sb": 2.26, "F": -0.77}, "mean_basin_volumes_Å3": {"Fe": 9.8, "Sb": 17.4, "F": 14.2}}, "structure": {"cell": {"a": 5.102, "b": 5.735, "c": 5.905, "alpha": 73.57, "beta": 74.88, "gamma": 77.75}, "sites": [["Fe", "1a", 0, 0, 0], ["Sb", "2i", 0.314, 0.34, 0.3344], ["F", "2i", 0.0926, 0.6309, 0.5861], ["F", "2i", 0.2233, 0.6396, 0.0537], ["F", "2i", 0.2405, 0.0575, 0.6688], ["F", "2i", 0.2762, 0.1209, 0.1432]], "relaxed_in": "r²SCAN+U+rVV10 (U = 2.5 eV on Fe)", "starting_structure": "a calculated one from the Alexandria database"}, "ground_state": {"method": "r²SCAN+U+rVV10", "program": "our DFT code", "energy_above_hull_meV_per_atom": 24, "magnetic_order": "antiferromagnetic"}, "notes_on_the_results": {"notes": ["The remaining notes are on the crystal's structure and ground state.", "The crystal's relaxation began in space group C2/m with 11 atoms in the primitive cell, and didn't keep that symmetry."]}, "run_times": {"this_property": ["Our DFT code, r²SCAN+U+rVV10 single point with Bader charges (22 atoms, 144 k-points, spin-polarised): 78 s on 16 vCPUs (AMD EPYC)."]}}